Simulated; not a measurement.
{"formula": "CaGe2O5", "space_group": "P-1", "property": "refractive index and optical absorption", "method": {"name": "r²SCAN by independent particles, moved to HSE06's gap, without excitons, local fields, phonons or spin–orbit coupling", "program": "dft", "known_error": "In our tests on 54 crystals with direct gaps over 1.2 eV, it missed the refractive index measured below the gap by 3% on average, while Abbe numbers were about a quarter too high, and absorption near the edge was often only half the measured."}, "notes": ["The remaining notes are on the crystal's structure and ground state.", "The gap in r²SCAN is typically 20 to 30% too narrow, by our tests."], "structure": {"cell": {"a": 5.423, "b": 5.535, "c": 6.882, "alpha": 105.18, "beta": 101.94, "gamma": 106.74}, "sites": [["Ca", "2i", 0.3388, 0.6808, 0.2307], ["Ge", "1a", 0, 0, 0], ["Ge", "1b", 0, 0, 0.5], ["Ge", "2i", 0.3113, 0.6807, 0.742], ["O", "2i", 0.068, 0.9298, 0.2459], ["O", "2i", 0.0786, 0.685, 0.8848], ["O", "2i", 0.2597, 0.3571, 0.5811], ["O", "2i", 0.3, 0.8868, 0.5889], ["O", "2i", 0.3778, 0.2345, 0.0655]], "relaxed_in": "r²SCAN", "starting_structure": "a measured one from the Crystallography Open Database"}, "values": {"refractive_index_at_long_wavelengths": 1.82, "electronic_permittivity": 3.33, "refractive_index_at_589_nm": 1.85, "refractive_index_at_589_nm_by_polarisation": {"at 50° from a": 1.82, "at 35° from c": 1.85, "at 40° from b": 1.87}, "birefringence_at_long_wavelengths": 0.043, "birefringence_at_589_nm": 0.045, "abbe_number": 50, "onset_of_direct_absorption_at_1_per_μm_eV": 5.07, "onset_above_band_gap_eV": 0.45, "onset_of_direct_absorption_at_10_per_μm_eV": 5.97, "direct_absorption_at_589_nm_per_μm": 0, "efficiency_of_an_ideal_solar_cell_0.5_μm_thick_by_direct_absorption_percent": 0.0}, "ground_state": {"method": "r²SCAN", "program": "dft", "energy_above_hull_meV_per_atom": 0, "magnetic_order": "none"}, "notes_on_the_results": {"notes": ["Every transition is moved up by 1.16 eV, which makes the least direct gap 4.66 eV, as in HSE06. The band gap in HSE06 is 4.63 eV, and without phonons nothing is absorbed between the two.", "The transition across r²SCAN's least direct gap, at Γ, is forbidden or nearly so: its Kane energy 2|p|²/m is under 0.01 eV. The first transition at that point whose mean Kane energy is 1 eV or more lies 0.37 eV higher.", "Direct absorption that is under 1 per μm, but can still matter in a thick piece, begins at the least direct gap of 4.66 eV.", "Some polarisation reaches 1 per μm at 5.03 eV, and at 5.55 eV all of them do, a spread of 0.52 eV.", "Up to 12 eV, the mean ε₂, smoothed, has a peak of 4.4 at 10.7 eV.", "The onsets share the error of HSE06's gap. In our tests on crystals other than halides to which it gave 4 to 6 eV, HSE06 missed 14 measured band gaps by 0.4 eV on average, nearly always too narrow, and 28 edges of absorption by as much, either way."]}, "run_times": {"this_property": ["HSE06 single point with band energies (16 atoms, 36 k-points, bands at 1 k-point): 53 s on 16 vCPUs (AMD EPYC).", "r²SCAN single point with independent-particle optics, 2 runs (16 atoms, 100 k-points): 20 s (1 k-point for the optics, 34 empty bands) and 6.7 min (53 empty bands) on 4 vCPUs (AMD EPYC).", "Together these used 42 vCPU-minutes."]}}